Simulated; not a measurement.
{"step": "MoOCl4* → MoOCl3* + Cl*", "face": "tetragonal MoSi₂(112)", "about": "Part of a network of reactions for the thermal atomic layer deposition of MoSi2 on itself. The slab was cut from the crystal at rev-vdW-DF2's lattice (a = 3.215, c = 7.867 Å), and is 8.3 Å thick, with its lowest 57% of atoms held and Si outermost. In rev-vdW-DF2 it had the lowest surface energy of 19 endings of 9 low-index faces that aren't polar, each in its smallest cell, at chemical potentials midway between those of the film's equilibria with its two neighbouring solids. In rev-vdW-DF2's tests of this slab with Cl, CO and an adatom, a finer k-mesh than the energies' moved an energy of adsorption by up to 0.02 eV (1.8%), a wider cell (where the site was the same) by 0.03 eV (2.3%), and more held layers by 0.09 eV (7.4%), where the percentages are of those energies' mean size. Its outer atoms shift off their symmetric places, in patterns that lie within 0.02 eV a cell of one another. The film is taken to be this form of the crystal, though it may grow in another, or be amorphous.", "method": "Plane-wave PAW DFT in our DFT code. rev-vdW-DF2 made the structures and vibrations, from starts that learned potentials proposed, and r²SCAN+rVV10, optB88-vdW and RPBE are single points on those structures. optB88-vdW is close kin to rev-vdW-DF2, so their agreement shows little, and RPBE has no dispersion, so it binds large fragments too weakly. A star marks what is adsorbed. Each fragment is alone in its cell on a clean face, where a film that grows is crowded and rough. Energies are electronic, with no zero-point energy unless they say so. The slab is Mo24Si60, with its lowest 48 atoms held, in a cell of 1.24 nm² by 25 Å, with a dipole correction. Its k-mesh is 2×2 shifted for structures and 3×3 for energies, which are extrapolated from a Gaussian smearing of 0.2 eV. Each energy had a search for lower electronic states. rev-vdW-DF2's also tested for a magnet, and the other methods have spin only where it found one. Wavenumbers are with the slab held still, so by the reduced mass the stretch of a bond to one of its atoms is too low, by up to about half where that atom is much the lighter. Reactants and products are each at their lowest found, and apart, from runs that aren't among those timed here. For a metal complex that any cycle doses, a whole silane, H2, O2, O3 and N2O, that is only among the forms in which it lands from the gas. Free molecules and solids were relaxed in rev-vdW-DF2 too, in cells and meshes of their own, and each method has one cutoff for them and the slab. Atoms count as bonded within 1.22 times the sum of their covalent radii plus 0.1 Å, and hollows of different stacking aren't told apart.", "search": "The learned potential PET-MAD began 18 scans and 40 guesses with the bonds half made, and refined the lowest, which it also tried at 24 other places. Another learned potential climbed from 32 copies of the lowest tops. DFT tried 3 of the lowest paths, and a lower one may exist. Moves between sites and conformers are taken to be faster than the step. One calculator jumped between all these structures, which is the likely cause of any warning on its trajectory's energy.", "known_errors": ["Against 15 barriers of small molecules on Ru, Rh, Ir and NiAl, derived from measurements (three are those of functionals that match molecular beams, one of them RPBE), the mean absolute error was 0.41 eV (46% of the mean size) in rev-vdW-DF2, 0.50 (55%) in r²SCAN+rVV10, 0.35 (39%) in optB88-vdW and 0.16 (18%) in RPBE. On average rev-vdW-DF2 put the 7 from the gas 0.56 eV (77%) too low, the 5 splittings on the surface 0.29 eV (31%) too low and the 3 recombinations 0.28 eV (22%) too high. In rev-vdW-DF2, 29 differences between them of over 0.2 eV (0.87 on average) were 58% off, and 86% had the right sign. So rev-vdW-DF2 missed our pass mark (0.2 eV and 25%, with differences under 50% off and 85% right in sign). RPBE met it. Trends between faces are barely tested. No measured case had a halogen, a precursor or a large ligand, or was on Mo or a silicide.", "In all 26 whole reactions that were checked against tabulated enthalpies (of metal halides, carbonyls and RuO₄), all four methods put the way from the gaseous precursor to the film too far uphill, by a mean 1.6 to 1.9 eV a molecule (47% to 57% of the mean size). Their spread doesn't show this error, and how it's shared among the steps is unknown.", "A random 162 steps were searched again on PET-MAD alone, about three times as hard and from another seed. In rev-vdW-DF2 its top was over 0.1 eV lower (about 14% of a typical barrier) in 24, and that much higher in 11. Only 10 of the lower ones were converged saddles that lead to the products, and those were at most 0.5 eV lower.", "As a test of the program alone, VASP made r²SCAN+rVV10 single points on the same structures for 1099 steps of smaller fragments without spin. Its barriers differed from our DFT code's by a mean 0.004 eV (0.6% of their mean size), and by at most 0.03."], "outcome": "The top is a saddle that was converged on DFT's forces, with a negative curvature along its mode. DFT relaxations from its two sides gave the structures before and after it. Those could stop at 0.05 eV/Å, so either may be a shelf and no true minimum.", "top_above_the_reactants_eV": {"rev-vdW-DF2": 0.19, "r²SCAN+rVV10": 0.17, "optB88-vdW": 0.18, "RPBE": 0.07, "range": "0.12 eV, 79% of their mean size (0.02 eV without RPBE)"}, "top_above_the_free_molecule_eV": {"rev-vdW-DF2": -2.72, "r²SCAN+rVV10": -3.1, "optB88-vdW": -2.79, "RPBE": -1.48, "range": "1.62 eV, 64% of their mean size (0.38 eV without RPBE)", "signs": "agree"}, "reaction_energy_eV": {"rev-vdW-DF2": -1.36, "r²SCAN+rVV10": -1.49, "optB88-vdW": -1.27, "RPBE": -1.09, "range": "0.40 eV, 31% of their mean size (0.22 eV without RPBE)", "signs": "agree"}, "rates": {"about": "By transition-state theory, at kT/h over the highest in free energy of the top and the two sides, with no tunnelling, diffusion or count of equivalent paths. Where two fragments meet, a constant is per site, and is to be multiplied by both coverages. The adsorbate's atoms vibrate harmonically on a rigid slab, with imaginary modes and those under 50 cm⁻¹ raised to that, which understates the entropy of what is loosely bound.", "°C": [200, 300, 400], "forward": {"rev-vdW-DF2_zero_point_change_to_the_top_eV": -0.01, "rev-vdW-DF2_prefactor_over_the_top_at_300_°C_per_s": "5.4e+12", "log10_rate_constant_per_s": {"rev-vdW-DF2": [10.8, 11.2, 11.4], "r²SCAN+rVV10": [11.0, 11.3, 11.5], "optB88-vdW": [10.9, 11.2, 11.4], "RPBE": [12.1, 12.2, 12.3], "range": [1.3, 1.0, 0.9], "range_without_RPBE": [0.2, 0.1, 0.1]}}, "backward": {"rev-vdW-DF2_zero_point_change_to_the_top_eV": -0.01, "rev-vdW-DF2_prefactor_over_the_top_at_300_°C_per_s": "8.3e+12", "log10_rate_constant_per_s": {"rev-vdW-DF2": [-3.5, -0.6, 1.4], "r²SCAN+rVV10": [-4.8, -1.7, 0.5], "optB88-vdW": [-2.6, 0.2, 2.1], "RPBE": [0.6, 2.8, 4.3], "range": [5.4, 4.5, 3.8], "range_without_RPBE": [2.2, 1.9, 1.6]}}, "from_the_gas": {"about": "Of an ideal gas that is trapped at every collision, and then either leaves or takes this step, on 15 sites a nm².", "collisions_per_site_and_s_at_10_Pa": [5100.0, 4600.0, 4300.0], "log10_chance_per_collision": {"rev-vdW-DF2": [0.0, 0.0, 0.0], "r²SCAN+rVV10": [0.0, 0.0, 0.0], "optB88-vdW": [0.0, 0.0, 0.0], "RPBE": [0.0, 0.0, 0.0], "range": [0.0, 0.0, 0.0], "range_without_RPBE": [0.0, 0.0, 0.0]}}}, "in_rev-vdW-DF2": {"apart": {"MoOCl4*": "Mo to 1 Mo and 1 Si; Cl to 1 Si (×3)", "MoOCl3*": "Mo to 2 Mo and 5 Si; Cl to 1 Si (×2); O to 1 Mo and 1 Si", "Cl*": "Cl to 1 Si"}, "along_the_path": {"before": {"eV_against_the_top_on_the_structures_mesh": -0.18, "parting_Mo1–Cl4_Å": 2.5, "bonded": "Mo to 1 Mo and 1 Si; Cl to 1 Si (×3)"}, "top": {"eV_against_the_top_on_the_structures_mesh": 0.0, "parting_Mo1–Cl4_Å": 3.25, "bonded": "Mo to 1 Mo and 1 Si; Cl to 1 Si (×3)"}, "after": {"eV_against_the_top_on_the_structures_mesh": -0.74, "parting_Mo1–Cl4_Å": 5.87, "bonded": "Mo to 1 Mo and 1 Si; Cl to 1 Si (×2)"}}, "at_the_top": {"bonds_to_the_slab_Å": {"Mo1–Si(s)": [2.73], "Mo1–Mo(s)": [3.37], "Cl2–Si(s)": [2.24], "Cl4–Si(s)": [2.18], "Cl5–Si(s)": [2.19]}, "own_bonds_Å": {"Mo1–Cl2": 2.46, "Mo1–Cl3": 2.33, "Mo1–Cl5": 2.64, "Mo1–O6": 1.68}, "bader_charge_e": -1.6, "bader_charges_e": {"Mo1": 1.63, "Cl2": -0.61, "Cl3": -0.49, "Cl4": -0.69, "Cl5": -0.69, "O6": -0.75}, "work_function_eV": {"clean": 4.58, "with_it": 5.33}, "d_band_centre_of_the_bonded_atoms_when_clean_eV": -0.28, "largest_move_of_a_slab_atom_Å": 0.57, "wavenumbers_cm-1": "73i 51 58 66 73 91 103 115 119 171 210 234 245 263 273 284 354 941", "structure_Å": "Mo1 0.00 0.00 1.95; Cl2 -2.44 -0.11 2.23; Cl3 0.01 0.35 4.26; Cl4 3.23 -0.26 2.25; Cl5 0.77 2.51 2.15; O6 0.21 -1.66 1.83; Mo(s) -0.94 0.97 -1.13; Si(s) 1.36 0.12 -0.41; Si(s) -2.72 -0.32 0.02; Si(s) 3.69 -0.37 0.12; Si(s) 0.50 2.87 0.00"}}, "doubts": ["Some of these results are doubtful; see the notes after them."], "notes_on_the_results": {"doubts": ["MoOCl4* moves distant atoms of the slab by up to 0.46 Å, so its energy may include a change of the face itself.", "The top moves distant atoms of the slab by up to 0.42 Å, so its energy may include a change of the face itself.", "On PET-MAD the molecule broke as it landed in 17 of 64 tries, so it probably also has a faster way to split than this one."]}, "run_times": ["a search for a fragment's poses with the learned potential PET-MAD (90 atoms): 503 s on 16 vCPUs (AMD EPYC).", "a search for a step's saddles with the learned potential PET-MAD (90 atoms): 1,440 s on 16 vCPUs (AMD EPYC).", "rev-vdW-DF2 search for a saddle and its ends in our DFT code, with the learned potential PET-MAD choosing the steps, 2 runs (90 atoms): 723 to 1,010 s each on 16 vCPUs (AMD EPYC).", "rev-vdW-DF2 relaxation of a slab in our DFT code (84 atoms): 23 s on 16 vCPUs (AMD EPYC).", "rev-vdW-DF2 single point on a slab in our DFT code, with a search for lower electronic states, 3 runs (84 to 90 atoms): 16 to 361 s each on 16 vCPUs (AMD EPYC).", "r²SCAN+rVV10 single point on a slab in our DFT code, with a search for lower electronic states, 2 runs (84 to 90 atoms): 92 to 169 s each on 16 vCPUs (AMD EPYC).", "optB88-vdW single point on a slab in our DFT code, with a search for lower electronic states, 2 runs (84 to 90 atoms): 29 to 57 s each on 16 vCPUs (AMD EPYC).", "RPBE single point on a slab in our DFT code, with a search for lower electronic states, 2 runs (84 to 90 atoms): 41 to 42 s each on 16 vCPUs (AMD EPYC).", "searches for saddles and their ends with a learned potential, and not DFT (90 atoms): 25 s on one shared H100.", "rev-vdW-DF2 force constants of an adsorbate by finite differences in our DFT code (90 atoms): 547 s on 16 vCPUs (AMD EPYC)."]}